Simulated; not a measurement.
{"formula": "Sr2Ir4ZnGa3", "space_group": "P-4m2", "property": "Bader charges", "method": {"name": "r²SCAN, with Bader's analysis of the density", "program": "our DFT code", "known_error": "In our tests on over 100 crystals, our DFT code's and VASP's mean charges of an element differed by 0.01 e in the median, and by about 0.3 e at most, in perchlorates, where our DFT code's match a calculation with all the electrons."}, "notes": ["Sites are numbered by element in the order of the structure's list, and are given only where an element's atoms differ by 0.05 e or more.", "A Bader charge is not an oxidation state: in a salt it's usually smaller, and in an alloy it also counts how the atoms share the space.", "Our own script averages the atoms' charges, and gives any maximum of the density on a bond between two like atoms of a non-metal or metalloid to those atoms.", "Electrons between the atoms, as in an electride, count as an atom's unless the density has a maximum there.", "The values leave out spin–orbit coupling."], "values": {"mean_charges_e": {"Sr": 1.42, "Ir": -1.15, "Zn": 0.34, "Ga": 0.47}, "charges_of_unlike_sites_e": {"Ir1": -0.96, "Ir2": -0.96, "Ir3": -1.33}, "mean_basin_volumes_Å3": {"Sr": 17.2, "Ir": 24.7, "Zn": 13.7, "Ga": 14.0}}, "structure": {"cell": {"a": 4.298, "c": 10.235}, "sites": [["Sr", "2g", 0, 0.5, 0.2458], ["Ir", "1a", 0, 0, 0], ["Ir", "1b", 0.5, 0.5, 0], ["Ir", "2g", 0, 0.5, 0.6287], ["Zn", "1c", 0.5, 0.5, 0.5], ["Ga", "1d", 0, 0, 0.5], ["Ga", "2g", 0, 0.5, 0.8748]], "relaxed_in": "r²SCAN", "starting_structure": "a calculated one from the Alexandria database"}, "ground_state": {"method": "r²SCAN", "program": "our DFT code", "energy_above_hull_meV_per_atom": 45, "magnetic_order": "none"}, "run_times": {"this_property": ["Our DFT code, r²SCAN single point with Bader charges (10 atoms, 486 k-points): 46 s on 4 vCPUs (AMD EPYC)."]}}